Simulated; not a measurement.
{"formula": "HfZrO4", "space_group": "P2_1", "property": "a dopant's or impurity's charge states, levels and formation energy", "of": {"defect": "In on Zr's site"}, "series": ["Guests on Zr's site in HfZrO4 (P2_1)", "In on Zr's site in different crystals"], "results": {"r²SCAN": {"method": {"name": "r²SCAN supercell at one k-point, searched from several starting structures in PBEsol, corrected for its size, and set against HSE06's band edges, with the energies of the states that are stable or nearly so from a larger supercell of 192 atoms", "program": "VASP 6.6.1 for the supercells and the alignment of the band edges, and our DFT code for the host's permittivities, gap in HSE06 and competing phases, with our own scripts for the search, the relaxations and the size correction", "known_error": "As it's run here, 23 levels of single acceptors were 0.20 eV from measured ones on average, or 48% of their mean depth, and mostly too deep. It gave no value for 1 more, which may be the harder ones. The tests of the method as it's run here weren't blind: the calculation, and our rules for which values count, were refined after results on those cases had been seen, though nothing was fitted to them. With earlier builds and no larger supercell, a blind test missed our pass mark on 15 acceptors, whose depths were 0.20 eV from measured ones on average (75% of the mean depth), and mostly too large. Localised holes have come out as much as 0.8 eV too deep, which for Zn in Ga₂O₃ was 108% of the measured depth. Formation energies were checked only for 8 interstitial 3d metals in Si, and were 0.43 eV (16%) from measured ones on average, and mostly too low.", "formation_energies": "They are VASP's, all lowered by 0.04 eV, which is our DFT code's difference from it on single points at a charge of −1, each with its own elements. That is because VASP's PAW files here are lighter."}, "values": {"host_band_gap_in_HSE06_eV": 5.71, "stable_charges": [1, 0, -1], "transition_levels": [{"charges": "+1/0", "rests_on": "the carrier's orbital in the distorted cell without it, which avoids self-interaction", "above_valence_band_eV": 0.71, "below_conduction_band_eV": 4.99}, {"charges": "0/-1", "rests_on": "the carrier's orbital in the distorted cell without it, which avoids self-interaction", "above_valence_band_eV": 0.84, "below_conduction_band_eV": 4.86, "kind": "hole localised at the defect"}], "formation_energy_with_fermi_level_at_valence_band_top_eV": {"+1": 1.22, "0": 1.93, "-1": 2.78}, "formation_energy_with_fermi_level_in_mid_gap_eV": -0.08, "growth_for_these_energies": {"favours_the_defect": "most", "chemical_potentials_from_elements_at_0_K_eV": {"In": -2.98, "Zr": -9.04}, "in_equilibrium_with": ["the phases into which the crystal would decompose, in its place", "O₂ gas at 1000 K and 1 bar", "solid In₂O₃ from the Materials Project", "solid ZrO₂ from the Materials Project"]}, "unpaired_electrons": {"+1": 0, "0": 1, "-1": 0}, "capture_of_a_carrier": {"charge_before": 0, "captures": "electron", "zero_phonon_line_eV": 4.86, "relaxation_energy_eV": 1.07, "mean_phonon_energy_meV": 50, "huang_rhys_factor": 21.4, "classical_barrier_to_nonradiative_capture_eV": 3.38, "emission_peak_if_radiative_eV": 3.8, "emission_width_at_300_K_eV": 0.63}, "further_charges_may_be_stable": true}, "bader_charges": {"method": "Bader's partition of r²SCAN's density in our DFT code, on VASP's structures and spins, in units of e. They are usually much smaller than formal charges.", "by_the_cell's_charge": {"+1": {"guest": 2.0, "atom_that_it_replaces": 2.69, "nearest_neighbours": [{"element": "O", "count": 6, "mean_charge": -1.34, "in_the_perfect_crystal": -1.36}]}, "−1": {"guest": 2.03, "atom_that_it_replaces": 2.69, "nearest_neighbours": [{"element": "O", "count": 7, "mean_charge": -1.35, "in_the_perfect_crystal": -1.36}]}}}, "second_code": {"method": "Our DFT code repeated the stable states in r²SCAN as single points on VASP's structures and spins, with its own PAW files and its own energies of the elements. It then searched each for a lower electronic state, with the spin free and the atoms held. The structures, the band edges, any change in a larger supercell and any hydrogen-like estimate are taken from the first calculation, so those aren't checked. For a localised carrier only the closed shell at its structure was repeated, since its energy is taken from that.", "levels_above_valence_band": {"(+1/0)": {"VASP_eV": 0.71, "dft_eV": 0.77, "difference_as_percent_of_the_gap": 1.0}, "(0/−1)": {"VASP_eV": 0.84, "dft_eV": 0.83, "difference_as_percent_of_the_gap": -0.3}}, "formation_energy_from_the_elements_in_mid_gap": {"VASP_eV": 6.02, "dft_eV": 5.98, "difference_as_percent": -0.7}, "search_by_charge": {"+1": "It found no state more than 0.05 eV lower.", "−1": "It found no state more than 0.05 eV lower."}}}, "HSE06": {"method": {"name": "HSE06 supercell at one k-point, with the atoms relaxed from where r²SCAN left them after a search in PBEsol, and corrected for its size, with r²SCAN's changes of energy in a larger supercell of 192 atoms", "program": "Our DFT code, after the semilocal runs in VASP 6.6.1, with our own scripts for the search, the relaxations and the size correction", "known_error": "As it's run here, 22 levels of single acceptors were 0.12 eV from measured ones on average, or 29% of their mean depth. It gave no value for 2 more, which may be the harder ones. The tests of the method as it's run here weren't blind: the calculation, and our rules for which values count, were refined after results on those cases had been seen, though nothing was fitted to them. It usually binds a localised hole less deeply than the study in r²SCAN does."}, "values": {"host_band_gap_eV": 5.74, "stable_charges": [1, -1], "transition_levels": [{"charges": "+1/-1", "above_valence_band_eV": 0.92, "below_conduction_band_eV": 4.81}], "further_charges_may_be_stable": true}}, "DD-RSH-CAM": {"method": {"name": "DD-RSH-CAM supercell at one k-point, with the atoms relaxed from where r²SCAN left them after a search in PBEsol, and corrected for its size, with r²SCAN's changes of energy in a larger supercell of 192 atoms", "program": "Our DFT code, after the semilocal runs in VASP 6.6.1, with our own scripts for the search, the relaxations and the size correction", "known_error": "As it's run here, 20 levels of single acceptors were 0.53 eV from measured ones on average, or 122% of their mean depth, and mostly too deep. We count that as a miss. It gave no value for 4 more, which may be the harder ones. The tests of the method as it's run here weren't blind: the calculation, and our rules for which values count, were refined after results on those cases had been seen, though nothing was fitted to them. Localised holes have come out over 1 eV too deep, which for Li in MgO is over 150% of the measured depth."}, "values": {"host_band_gap_eV": 6.72, "stable_charges": [1, -1], "transition_levels": [{"charges": "+1/-1", "above_valence_band_eV": 1.59, "below_conduction_band_eV": 5.13}], "further_charges_may_be_stable": true}}}, "formation_energy_from_the_elements_in_mid_gap": {"about": "The guest comes from its element at 0 K, and any atom that it replaces returns to its own, so no compound limits their chemical potentials. The Fermi level is in the middle of HSE06's gap, and each method has its own lowest charge there. The elements have r²SCAN's structures and magnetic orders in each method, but for weak moments and moves worth under 0.05 eV, and any change that r²SCAN found in a larger supercell is added in each. Unless it's noted otherwise, the r²SCAN and rev-vdW-DF2 values are VASP's, shifted by our DFT code's difference from it on single points in r²SCAN. The HSE06 value comes from the same code and supercells as its levels, with no dispersion forces. The rev-vdW-DF2 value comes from single points in VASP on r²SCAN's structures and spins, at each charge within 0.5 eV of the lowest in r²SCAN. HSE06's and rev-vdW-DF2's formation energies haven't been checked against measurements. HSE06's value rests on elemental Zr, and a hybrid is poorly suited to a metal with partly filled d bands.", "r²SCAN": {"program": "VASP, shifted towards our DFT code", "charge": -1, "energy_eV": 5.98}, "HSE06": {"program": "our DFT code", "charge": -1, "energy_eV": 6.25, "by_charge_with_fermi_level_at_valence_band_top_eV": {"+1": 7.27, "−1": 9.12}}, "rev-vdW-DF2": {"program": "VASP, shifted towards our DFT code", "charge": -1, "energy_eV": 5.95}, "agreement": {"on_the_sign": "they agree", "spread_eV": 0.3, "spread_as_percent_of_the_mean_size": 5}}, "explaining_quantities": {"about": "These are for the first supercell, and the charges that came out stable, except those whose energy is only an estimate. Each functional relaxes from the last one's structure, and stops once it's predicted to gain under 8 meV more (16 in r²SCAN, after its first step), so distances may be a few hundredths of an Å off its own minimum, or still the last one's. One k-point can split bonds that should be equal, by as much as 6% for a soft centre in a narrow gap, and so a splitting of that size doesn't show a real distortion. A guest's move off its site may be false too. Orbitals are Kohn–Sham ones at the supercell's one k-point, which misses the band edges, and count from that functional's own valence-band top with no correction for the cell's charge, so they aren't transition levels. The nearest atoms needn't all be bonded.", "host_band_edges_on_r²SCAN's_structure_with_the_mean_potentials_aligned": {"r²SCAN": {"valence_band_top_eV": 0.0, "conduction_band_bottom_eV": 4.57}, "HSE06": {"valence_band_top_eV": -0.73, "conduction_band_bottom_eV": 4.98}}, "host_static_permittivity_in_r²SCAN_principal_values": [20.5, 24.6, 25.8], "r²SCAN": {"moments_and_shares": "within VASP's atomic spheres", "nearest_atoms_of_the_replaced_atom_Å": {"O": [2.04, 2.14, 2.14, 2.15, 2.17, 2.27, 2.27]}, "by_charge": {"+1": {"nearest_atoms_Å": {"O": [2.14, 2.18, 2.19, 2.23, 2.25, 3.18]}, "guest_off_its_site_Å": 0.14, "largest_move_of_a_host_atom_Å": 1.13, "the_cell's_moment_μB": 0, "highest_filled_orbital": {"eV": -0.07, "percent_on_the_guest": 0}, "lowest_empty_orbital": {"eV": 3.2, "percent_on_the_guest": 2}}, "0": {"nearest_atoms_Å": {"O": [2.08, 2.13, 2.22, 2.23, 2.28, 2.32, 2.35]}, "guest_off_its_site_Å": 0.08, "largest_move_of_a_host_atom_Å": 0.15, "percent_of_the_trapped_carrier_on_the_guest": 0}, "-1": {"nearest_atoms_Å": {"O": [2.09, 2.16, 2.22, 2.22, 2.24, 2.3, 2.39]}, "guest_off_its_site_Å": 0.05, "largest_move_of_a_host_atom_Å": 0.12, "the_cell's_moment_μB": 0, "highest_filled_orbital": {"eV": -0.06, "percent_on_the_guest": 0}, "lowest_empty_orbital": {"eV": 4.62, "percent_on_the_guest": 0}}}}, "HSE06": {"moments_and_shares": "Hirshfeld's and Voronoi's, in our DFT code", "nearest_atoms_of_the_replaced_atom_Å": {"O": [2.04, 2.13, 2.14, 2.15, 2.16, 2.25, 2.26]}, "by_charge": {"+1": {"nearest_atoms_Å": {"O": [2.13, 2.17, 2.17, 2.22, 2.25, 3.19]}, "guest_off_its_site_Å": 0.16, "largest_move_of_a_host_atom_Å": 1.16, "the_cell's_moment_μB": 0, "highest_filled_orbital": {"eV": -0.06, "percent_on_the_guest": 0}, "lowest_empty_orbital": {"eV": 5.14, "percent_on_the_guest": 6}}, "-1": {"nearest_atoms_Å": {"O": [2.09, 2.16, 2.21, 2.21, 2.24, 2.29, 2.4]}, "guest_off_its_site_Å": 0.06, "largest_move_of_a_host_atom_Å": 0.13, "the_cell's_moment_μB": 0, "highest_filled_orbital": {"eV": -0.05, "percent_on_the_guest": 0}, "lowest_empty_orbital": {"eV": 5.81, "percent_on_the_guest": 0}}}}, "DD-RSH-CAM": {"moments_and_shares": "Hirshfeld's and Voronoi's, in our DFT code", "nearest_atoms_of_the_replaced_atom_Å": {"O": [2.03, 2.12, 2.12, 2.13, 2.16, 2.25, 2.29]}, "by_charge": {"+1": {"nearest_atoms_Å": {"O": [2.13, 2.15, 2.18, 2.23, 2.26, 3.17]}, "guest_off_its_site_Å": 0.17, "largest_move_of_a_host_atom_Å": 1.17, "the_cell's_moment_μB": 0, "highest_filled_orbital": {"eV": -0.07, "percent_on_the_guest": 0}, "lowest_empty_orbital": {"eV": 6.18, "percent_on_the_guest": 8}}, "-1": {"nearest_atoms_Å": {"O": [2.09, 2.15, 2.19, 2.22, 2.22, 2.29, 2.44]}, "guest_off_its_site_Å": 0.05, "largest_move_of_a_host_atom_Å": 0.12, "the_cell's_moment_μB": 0, "highest_filled_orbital": {"eV": -0.06, "percent_on_the_guest": 0}, "lowest_empty_orbital": {"eV": 6.81, "percent_on_the_guest": 0}}}}}, "structure": {"host": {"relaxed_in": "r²SCAN", "relaxed_by": "our DFT code", "cell": {"a": 5.051, "b": 5.078, "c": 5.266, "beta": 90.03}, "sites": [["Hf", "2a", 0.2324, 0, 0.032], ["Zr", "2a", 0.234, 0.501, 0.4687], ["O", "2a", 0.0368, 0.2497, 0.7328], ["O", "2a", 0.0386, 0.7501, 0.7708], ["O", "2a", 0.428, 0.1385, 0.3663], ["O", "2a", 0.4337, 0.6431, 0.1328]], "starting_structure": "an ordered model of a disordered alloy, made by putting other elements into a structure from the Materials Project or the Crystallography Open Database and relaxing it with the learned potential PET-OMat"}, "defect_in_r²SCAN": {"supercell_vectors_Å": [[-0.005, 0.0, 10.532], [10.099, 0.0, 5.265], [-0.002, 10.155, 5.266]], "the_16_nearest_atoms_from_the_guest_by_charge_Å": {"+1": [["O", 1.8, 0.6, 0.84], ["O", -0.94, -1.39, 1.33], ["O", 1.06, 0.6, -1.81], ["O", -1.41, 1.2, -1.18], ["O", -1.0, 1.21, 1.6], ["O", -1.2, -1.37, -1.32], ["O", 1.69, -1.95, 1.87], ["Hf", 0.04, 2.39, -2.34], ["O", 1.03, 3.13, -0.59], ["O", 1.08, -3.06, -0.84], ["Zr", -2.3, 2.43, 0.29], ["O", -3.3, 0.59, 0.82], ["Hf", -2.32, -0.12, 2.57], ["Zr", -2.29, -2.65, 0.26], ["Hf", -2.31, -0.1, -2.69], ["Zr", 2.72, 2.4, 0.28]], "0": [["O", 1.76, 0.78, 0.8], ["O", -1.01, -1.23, 1.41], ["O", 1.0, -1.89, -0.6], ["O", -1.34, 1.36, -1.15], ["O", -1.38, -1.24, -1.32], ["O", 1.11, 0.84, -1.85], ["O", -1.03, 1.36, 1.62], ["O", 1.69, -1.75, 2.05], ["Zr", -2.34, -2.47, 0.28], ["Hf", 0.02, -2.49, -2.34], ["Zr", -2.33, 2.57, 0.28], ["O", 0.99, 3.28, -0.61], ["O", -3.31, 0.73, 0.82], ["Hf", -2.34, 0.05, 2.6], ["Hf", -2.31, 0.06, -2.67], ["Hf", -0.04, 2.68, -2.35]], "-1": [["O", 1.72, 0.76, 0.9], ["O", -1.04, -1.23, 1.43], ["O", 0.95, -1.93, -0.55], ["O", 1.02, 0.82, -1.79], ["O", -1.44, 1.32, -1.1], ["O", -1.44, -1.26, -1.28], ["O", -1.08, 1.35, 1.65], ["O", 1.64, -1.77, 2.1], ["Hf", -0.04, -2.51, -2.29], ["Hf", -0.04, 2.57, -2.28], ["Zr", -2.39, -2.48, 0.33], ["O", 0.94, 3.31, -0.55], ["Zr", -2.38, 2.57, 0.33], ["Hf", -2.37, 0.04, -2.62], ["Hf", -2.39, 0.04, 2.63], ["O", -3.39, 0.73, 0.87]]}}}, "notes": {"on all the methods": ["Charges from +1 to −3 were calculated, in a supercell of 96 atoms whose images lie 10.5 Å apart. There, at one mean-value k-point, away from Γ, VASP relaxed 77 defect structures with PBEsol, and then, with r²SCAN, the best at each charge that the defect held. A relaxation stops, often at its first step in the second functional, once it is predicted to gain under 4 meV more in the first or 8 meV in the second (16 after its first step), and that gain is counted. One that runs out of steps may have up to 50 meV left. The size correction (after Kumagai and Oba) uses a static permittivity of 20 to 26 by axis. Of the structures in PBEsol, 16 began from random distortions, at charges of +1 and −1, and ten of these came to no usable end. Where PBEsol left other forms near the best there, the lowest few were relaxed in r²SCAN too. Last, at +1, 16 in PBEsol began with two of the host's O atoms joined. That stage, with its finds carried to nearby charges, lowered the first supercell's own state by 0.23 eV at +1.", "The search didn't go past a charge of +1, at which two O are bonded to each other. Such a state can often take a further hole, so a higher charge may be stable.", "This In has no valence electron left to give once the defect's charge is −1, so at +1 the further holes are on the host's atoms.", "Only the nearest neighbours are listed, so longer bonds may be left out.", "Every value leaves out spin–orbit coupling, which in r²SCAN narrows the host's gap by 0.03 eV (1%).", "The host was relaxed with its symmetry kept. On a coarser k-mesh that both codes took, VASP's gap with the supercell's PAW files differs from our DFT code's in HSE06 by −0.027 eV (−0.5%), and in DD-RSH-CAM by −0.045 eV (−0.7%). The conduction-band bottom is set by our DFT code's gap, so depths below it from VASP's cells would change by as much against VASP's own.", "DD-RSH-CAM's share of exact exchange comes from the electronic permittivity in r²SCAN, and wasn't made self-consistent. Fitted to the screening in the random-phase approximation on r²SCAN's bands, its inverse range is 1.51 Å⁻¹.", "The search can still miss a lower structure. In 91 settled defects of a random sample, twelve further random starting structures at each charge that they held lowered the least energy at some Fermi level by over 0.1 eV in 11, in r²SCAN's first supercell. The median of those falls was 0.4 eV (17% of the gap), and the largest 1.9 eV. Counting unstable charges too, 27 of 424 states fell by over 0.1 eV. This record's values include no such further random structures.", "At a charge of +1, the stage with random starts replaced the search's earlier state, for a gain of under 0.5 eV. That earlier state didn't go on to any larger supercell or hybrid, where it could be the lower. ", "To scale any error here, 0.1 eV is 1.8% of this crystal's gap in HSE06. The tests and other runs of ours that the methods' notes cite mostly used earlier builds of the programs."], "on r²SCAN": ["Aligned by the mean electrostatic potential, HSE06's valence-band top lies 0.73 eV below r²SCAN's, and its conduction-band bottom 0.41 eV above r²SCAN's, whose gap is 4.57 eV with the supercell's settings. Unless it is said below, a deep level stays put while those edges move, so its depth changes by that edge's shift.", "With r²SCAN, VASP also relaxed the states that are stable or nearly so in a larger supercell, of 192 atoms whose images lie 14.3 Å apart, and corrected them likewise. That changed their energies by +0.05 eV at +1, +0.01 eV at 0 with the hole trapped and +0.01 eV at −1. The results include those changes, while the structures and the relaxation that follows a capture are the first cell's. Any other charge takes the change of the nearest one that was repeated without a trapped carrier. Counting from the valence-band top, the first cell alone gave (+1/0) at 0.75 eV; (0/−1) at 0.85 eV.", "At the level (0/−1) the hole is localised on a single O (one with 2 Hf and 1 In neighbours). Its energy is taken from the orbital that it empties, in the distorted cell with that orbital filled, since r²SCAN would spread it out, and moves with the valence-band top from r²SCAN to HSE06.", "At a charge of −1, it has 7 O at 2.09 to 2.39 Å, where Zr had 7 O at 2.04 to 2.26 Å. At a charge of 0 the defect has the localised hole. 70% of its orbital is on one O. The O's 2 bonds to Hf, of 2.00 to 2.10 Å, lengthen by 0.12 Å, and its bond to In, of 2.22 Å, lengthens by 0.10 Å.", "These energies put the crystal 19 meV per atom above its competing phases of other formulas, which is within the functional's error, so it is taken as level with them, which narrows the chemical potentials' range or fixes them.", "At a charge of 0 the defect can capture an electron from the conduction-band bottom, which frees 4.86 eV. The atoms then move, by 2.9 amu^½ Å in mass-weighted distance, and give 1.07 eV to phonons, so the emission peaks at 3.80 eV. Of that relaxation, 0.31 eV is the correction for the cell's size, mostly for the ions' polarisation beyond it. The motion and its forces are only those within the cell. By the forces that set off that motion, the phonons' mean energy is 50 meV, and so the Huang–Rhys factor is 21. That makes the band 0.54 eV wide at half its height in the cold, and 0.63 eV at 300 K. The two states' parabolas cross 3.4 eV up, which is the classical barrier to capture without light. Any error in HSE06's gap passes into these energies. Stiff modes rule the phonons' mean energy, so the Huang–Rhys factor is a lower bound. The electron is taken from its band's edge, though by this method it first traps itself in this crystal, by 0.38 eV, which would lower the zero-phonon line by as much. In our tests of an earlier version of this method in GaN, emission peaks were 0.15 to 0.9 eV too low, or 4 to 26% of its gap.", "By this method a hole also traps itself in the perfect crystal, by 0.58 eV, so no more than the rest of its depth binds it to the defect.", "O₂ is taken as no richer than at 1000 K and 1 bar, and all else is at 0 K. With the Fermi level less than 2.93 eV below the conduction-band bottom its energy is below zero, so it would form until it had pushed the Fermi level back.", "By this method, the last hole at a charge of +1 is bound hardly more deeply, if at all, than one that traps itself in the perfect crystal, which gains 0.58 eV with its self-interaction avoided. So it may belong or pass to the host, and that charge may not be stable. The charge 0 is stable by only 0.07 eV, which is within this method's error, so it may not be stable at all. HSE06 often makes so wide a gap too narrow, by a few tenths of an eV or, in the widest, by over 2 eV, so levels may lie further from one edge or both than is given, and one just inside the true gap may be missed. The edges' error also passes into the formation energies of charged states, and of those with a shallow or localised carrier.", "The chemical potentials rest on energies at 0 K in r²SCAN, by our DFT code, of the elements, the host and any competing phases, each relaxed within its symmetry and searched for lower magnetic states in small cells. Those phases were picked from lists of known and predicted crystals by earlier calculations and learned potentials' estimates, so one may have been missed. Unmeasured cells that seem to be only the host with a little of the guest weren't counted.", "Between the charges +1 and −1 this In's Bader charge changes by only 0.03 e, so the carriers that make that difference probably lie mostly on the host's atoms."], "on HSE06": ["Our DFT code then relaxed the perfect cell and three of the defect's structures in HSE06, on the same lattice. The perfect cell's atoms moved by up to 0.02 Å, which gained 0.13 eV, and the defect's structures were given the same moves beforehand. The valence-band top and the gap of 5.74 eV are HSE06's by our DFT code for the crystal's own cell, whose atoms were relaxed likewise, but on a k-mesh and with its symmetry kept. That widened the gap by 0.03 eV.", "At each structure's end our DFT code searched for a lower electronic state, with the net spin free. The atoms were held in that search, so it can miss a state that is lower only once they have moved. For the states that count it found none more than 0.03 eV lower.", "With r²SCAN, VASP also relaxed the states that are stable or nearly so in a larger supercell, of 192 atoms whose images lie 14.3 Å apart, and corrected them likewise. That changed their energies by +0.05 eV at +1, +0.01 eV at 0 and +0.01 eV at −1. HSE06 wasn't run in that cell, and its energies at those charges are given the same changes. Any other charge takes the change of the nearest one that was repeated without a trapped carrier. Where its own hole is spread and not trapped, that state takes the change of the one without it.", "As the Fermi level rises through the gap, the defect's charge goes from +1 to −1. (+1/−1) lies 0.92 eV above the valence-band top and 4.81 eV below the conduction-band bottom. It takes more than one electron at once (negative U), and there the charge 0 lies 0.30 eV higher.", "Counting from the valence-band top, the study from r²SCAN's energies, in HSE06's gap of 5.71 eV on r²SCAN's structure, has (+1/0) at 0.71 eV; (0/−1) at 0.85 eV. That study's energy at a charge of 0 isn't plain r²SCAN's, whose self-interaction tends to spread a carrier. The trapped hole's energy is taken from its orbital, as calculated in the same structure without that carrier.", "At a charge of −1, it has 7 O at 2.09 to 2.40 Å, where Zr had 7 O at 2.03 to 2.26 Å.", "The defect's own relaxation in HSE06 gained 0.07 eV at +1, 0.01 eV at 0 and 0.01 eV at −1. With self-interaction taken out, the study in r²SCAN traps a hole 0.85 eV from the valence-band top, at a charge of 0. Methods can differ by half an eV or more on such a carrier, even on one structure.", "The following capture's numbers are only for information, and aren't settled, since one of its two states isn't counted as stable. At a charge of 0 the defect can capture an electron from the conduction-band bottom, which frees 5.11 eV. The atoms then move, by 3.2 amu^½ Å in mass-weighted distance, and give 1.27 eV to phonons, so the emission peaks at 3.84 eV. Of that relaxation, 0.31 eV is the correction for the cell's size, mostly for the ions' polarisation beyond it. The motion and its forces are only those within the cell. By the forces that set off that motion, the phonons' mean energy is 50 meV, and so the Huang–Rhys factor is 25. That makes the band 0.59 eV wide at half its height in the cold, and 0.69 eV at 300 K. The two states' parabolas cross 2.9 eV up, which is the classical barrier to capture without light. Any error in HSE06's gap passes into these energies. This capture is at the level (0/−1), 0.63 eV above the valence-band top and 5.11 eV below the conduction-band bottom. That isn't among the levels above, since the state at a charge of 0 misses being stable by 0.30 eV where it comes nearest. In that state, with one unpaired electron and 75% of the atoms' spin on one O, it has 7 O at 2.08 to 2.35 Å, where Zr had 7 O at 2.03 to 2.26 Å.", "HSE06 often makes so wide a gap too narrow, by a few tenths of an eV or, in the widest, by over 2 eV, so levels may lie further from one edge or both than is given, and one just inside the true gap may be missed."], "on DD-RSH-CAM": ["Our DFT code then relaxed the perfect cell and three of the defect's structures in DD-RSH-CAM, on the same lattice. The perfect cell's atoms moved by up to 0.06 Å, which gained 0.25 eV, and the defect's structures were given the same moves beforehand. The valence-band top and the gap of 6.72 eV are DD-RSH-CAM's by our DFT code for the crystal's own cell, whose atoms were relaxed likewise, but on a k-mesh and with its symmetry kept. That widened the gap by 0.06 eV. DD-RSH-CAM's share of exact exchange falls from 100% at short range to 20% at long range, which is the inverse of the crystal's electronic permittivity, and is half way between at 0.3 Å. Where a band edge is made of d levels whose shell isn't full, DD-RSH-CAM's gap can be far too wide: by 1 to 3 eV in the monoxides from MnO to NiO (Liu et al., 2020, J. Phys.: Condens. Matter 32, 015502). In our tests it is 0.7 eV too wide in TiO₂, whose shell is empty, and in LiCoO₂, whose cobalt has no moment, it is 6.5 eV where HSE06 gives 4.2.", "At each structure's end our DFT code searched for a lower electronic state, with the net spin free. The atoms were held in that search, so it can miss a state that is lower only once they have moved. For the states that count it found none more than 0.03 eV lower.", "With r²SCAN, VASP also relaxed the states that are stable or nearly so in a larger supercell, of 192 atoms whose images lie 14.3 Å apart, and corrected them likewise. That changed their energies by +0.05 eV at +1, +0.01 eV at 0 and +0.01 eV at −1. DD-RSH-CAM wasn't run in that cell, and its energies at those charges are given the same changes. Any other charge takes the change of the nearest one that was repeated without a trapped carrier. Where its own hole is spread and not trapped, that state takes the change of the one without it.", "As the Fermi level rises through the gap, the defect's charge goes from +1 to −1. (+1/−1) lies 1.59 eV above the valence-band top and 5.13 eV below the conduction-band bottom. It takes more than one electron at once (negative U), and there the charge 0 lies 0.15 eV higher.", "Counting from the valence-band top, the study from r²SCAN's energies, in HSE06's gap of 5.7 eV, has (+1/0) at 0.71 eV; (0/−1) at 0.85 eV. That puts (+1/0) 4.99 eV and (0/−1) 4.86 eV below HSE06's conduction-band bottom. That study's energy at a charge of 0 isn't plain r²SCAN's, whose self-interaction tends to spread a carrier. The trapped hole's energy is taken from its orbital, as calculated in the same structure without that carrier.", "At a charge of −1, it has 7 O at 2.09 to 2.44 Å, where Zr had 7 O at 2.03 to 2.29 Å.", "The defect's own relaxation in DD-RSH-CAM gained 0.08 eV at +1, 0.03 eV at 0 and 0.01 eV at −1. With self-interaction taken out, the study in r²SCAN traps a hole 0.85 eV from the valence-band top, at a charge of 0. Methods can differ by half an eV or more on such a carrier, even on one structure.", "The following capture's numbers are only for information, and aren't settled, since one of its two states isn't counted as stable. At a charge of 0 the defect can capture an electron from the conduction-band bottom, which frees 5.29 eV. The atoms then move, by 3.5 amu^½ Å in mass-weighted distance, and give 1.37 eV to phonons, so the emission peaks at 3.92 eV. Of that relaxation, 0.32 eV is the correction for the cell's size, mostly for the ions' polarisation beyond it. The motion and its forces are only those within the cell. By the forces that set off that motion, the phonons' mean energy is 49 meV, and so the Huang–Rhys factor is 28. That makes the band 0.61 eV wide at half its height in the cold, and 0.71 eV at 300 K. The two states' parabolas cross 2.8 eV up, which is the classical barrier to capture without light. Any error in DD-RSH-CAM's gap passes into these energies. This capture is at the level (0/−1), 1.44 eV above the valence-band top and 5.29 eV below the conduction-band bottom. That isn't among the levels above, since the state at a charge of 0 misses being stable by 0.15 eV where it comes nearest."]}, "run_times": ["HSE06 single point, with a search for lower states, in our DFT code, 2 runs (96 atoms): 307 to 774 s each on 8 vCPUs (AMD EPYC).", "HSE06 relaxation, with a search for lower states, in our DFT code, 4 runs (96 atoms): 505 to 3,941 s each on 8 vCPUs (AMD EPYC, Intel Xeon).", "HSE06 band edges of the host in our DFT code (12 atoms): 17 s on 16 vCPUs (AMD EPYC).", "HSE06 relaxation of the host's own cell in our DFT code (12 atoms): 60 s on 8 vCPUs (Intel Xeon).", "HSE06 band edges of the host in our DFT code (12 atoms): 54 s on 8 vCPUs (Intel Xeon).", "DD-RSH-CAM single point, with a search for lower states, in our DFT code, 2 runs (96 atoms): 547 to 1,252 s each on 8 vCPUs (AMD EPYC, Intel Xeon).", "DD-RSH-CAM relaxation, with a search for lower states, in our DFT code, 4 runs (96 atoms): 1,147 to 3,007 s each on 8 vCPUs (AMD EPYC, Intel Xeon).", "DD-RSH-CAM band edges of the host in our DFT code (12 atoms): 31 s on 16 vCPUs (AMD EPYC).", "DD-RSH-CAM relaxation of the host's own cell in our DFT code (12 atoms): 119 s on 8 vCPUs (AMD EPYC).", "DD-RSH-CAM band edges of the host in our DFT code (12 atoms): 67 s on 8 vCPUs (AMD EPYC).", "HSE06 single point of a reference in our DFT code, 2 runs (1 to 2 atoms): 26 to 41 s each on 8 vCPUs (AMD EPYC).", "r²SCAN single point, with a search for lower states, in our DFT code, 4 runs (96 atoms): 56 to 130 s each on 8 vCPUs (AMD EPYC, Intel Xeon).", "r²SCAN single point of a reference in our DFT code, 2 runs (1 to 2 atoms): 4 to 8 s each on 8 vCPUs (AMD EPYC)."]}